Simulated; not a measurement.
{"formula": "Cs2SrPaSe4", "space_group": "P2/m", "property": "effective masses", "method": {"name": "r²SCAN+rVV10 without spin–orbit coupling or phonons, as the bare bands' conductivity masses, averaged over each edge's carriers at 300 K", "program": "The DFT code and BoltzTraP2 26.3.1"}, "notes": ["A carrier's mass is the harmonic mean over directions.", "The distance to the next band is the least at one k-point, among the states within 0.1 eV of the edge.", "The moments are held in their order, which a real crystal may have lost at 300 K. Another order, even of nearly the same energy, can halve or double a heavy mass.", "Values are capped at 50 mₑ. A heavier mass is only rough, and the interpolation's noise can make it far too light.", "In reality an actinide's 5f bands are much changed by spin–orbit coupling and by correlation, which are left out, so the figures for any edge that is made of them are only a rough guide.", "The remaining notes are on the crystal's structure and ground state.", "Few compounds of Pa have been made, so a missing competing phase is likelier than usual.", "A partly filled 5f shell has several states in r²SCAN, and a calculation can end in one that is up to 0.1 eV per atom above the lowest, with another gap and another ranking of the magnetic orders.", "r²SCAN puts the filled 5f levels of protactinium too high and the empty ones too low, so the real gap may be much wider than r²SCAN's.", "With spin–orbit coupling a gap in r²SCAN+rVV10 is usually too narrow, so it needn't be nearer the real one than the gap without.", "r²SCAN+rVV10 can choose the wrong magnetic order, or give one to a crystal that really has none."], "caution": "Some of these results are doubtful; see the notes after them.", "structure": {"cell": {"a": 7.648, "b": 4.403, "c": 8.677, "beta": 106.9}, "sites": [["Cs", "1a", 0, 0, 0], ["Cs", "1e", 0.5, 0.5, 0], ["Sr", "1f", 0, 0.5, 0.5], ["Pa", "1g", 0.5, 0, 0.5], ["Se", "2m", 0.2553, 0, 0.6922], ["Se", "2n", 0.2886, 0.5, 0.3108]], "relaxed_in": "r²SCAN+rVV10", "starting_structure": "a calculated one from the Alexandria database"}, "values": {"electron_mass_mₑ": 3.7, "electron_masses_by_direction_mₑ": {"along b": 2.8, "at 5° from [101]": 2.8, "at 3° from [10−1]": 10}, "electron_density_of_states_mass_mₑ": 2.8, "effective_density_of_conduction_states_at_300_K_per_cm3": 1.2e+20, "distance_to_the_next_conduction_band_of_its_spin_eV": 0.11, "hole_mass_mₑ": "over 50", "hole_masses_by_direction_mₑ": {"along b": "over 50", "along c": "over 50", "normal to the bc plane": "over 50"}, "hole_density_of_states_mass_mₑ": 24, "effective_density_of_valence_states_at_300_K_per_cm3": 2.9e+21, "distance_to_the_next_valence_band_of_its_spin_eV": 1.42}, "ground_state": {"method": "r²SCAN+rVV10", "program": "dft", "energy_above_hull_meV_per_atom": 0, "magnetic_order": "antiferromagnetic"}, "notes_on_the_results": {"notes": ["Holes: 330 mₑ along b, 650 along c and 3900 normal to the bc plane, with a harmonic mean of 620. Their density-of-states mass, with all bands and valleys, is 23.9 mₑ. At the edge's own wavevector, the next band of its spin lies 1.75 eV lower. Among the states within 0.1 eV of the edge, that vertical distance falls to about 1.42 eV.", "The gap of these bands, 0.83 eV, is well under HSE06's, 2.18, so their edges may be other states than the real ones, or have other shapes.", "The magnetic cell is twice as large as the crystal's primitive cell. That folds the bands, so the next band can be the same one, brought from another wavevector.", "The remaining notes are on the crystal's structure and ground state.", "The ground state's moments on protactinium are the spins alone, without the orbital moments that spin–orbit coupling brings. The real moments on protactinium, and their order, may be quite different, or they may vanish."], "on_the_method": {"known_error": "We have no test on magnets or on bands as narrow as its electrons' and holes', whose masses depend strongly on the functional, and whose real carriers often hop as small polarons."}}, "run_times": {"this_property": ["r²SCAN+rVV10 single point with band energies, 6 runs (16 atoms, 75 k-points, spin-polarised): from 52 s (bands at 1 k-point) to 7.4 min (bands at 320 k-points) on 16 vCPUs (Intel Xeon), summing to 22 min.", "BoltzTraP2, band interpolation and Boltzmann transport (16 atoms, 14 bands, 305 irreducible k-points): 5 s on 4 vCPUs (AMD EPYC).", "Together these used 5.9 vCPU-hours."]}}